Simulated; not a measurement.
{"formula": "CsAgCl2", "space_group": "Cmcm", "property": "point defect", "of": {"defect": "Ba on Cs's site"}, "method": {"name": "r²SCAN+rVV10 supercell at one k-point, searched from several starting structures in PBEsol, corrected for its size, and set against HSE06's band edges", "program": "VASP 6.6.1, with our DFT code for the band edges and the permittivity, and pydefect 0.10.1 for the correction"}, "notes": ["Charges from +1 to −1 were calculated, in a supercell of 48 atoms whose images lie 11.2 Å apart. There, at one mean-value k-point, away from Γ, VASP relaxed ten defect structures with PBEsol, and then, with r²SCAN+rVV10, the best at each charge that the defect held. A relaxation stops, often at its first step in the second functional, once it is predicted to gain under 4 meV more in the first or 8 meV in the second, and that gain is counted. One that runs out of steps may have up to 50 meV left. The size correction (after Kumagai and Oba) uses a static permittivity of 6.0 to 9.3 by axis.", "Only the nearest neighbours are listed, so longer bonds may be left out.", "The remaining notes are on the crystal's structure and ground state.", "r²SCAN+rVV10 puts Cu's and Ag's filled d levels too high, so such a compound's gap is typically 1 to 2 eV too narrow, and can close."], "caution": "Some of these results are doubtful; see the notes after them.", "values": {"stable_charges": null, "transition_levels": null, "formation_energy_with_fermi_level_at_valence_band_top_eV": null, "formation_energy_with_fermi_level_in_mid_gap_eV": null}, "structure": {"cell": {"a": 4.348, "b": 19.109, "c": 5.576}, "sites": [["Cs", "4c", 0, 0.0838, 0.25], ["Ag", "4c", 0, 0.3007, 0.25], ["Cl", "4c", 0, 0.4325, 0.25], ["Cl", "4c", 0, 0.724, 0.25]], "relaxed_in": "r²SCAN+rVV10", "starting_structure": "a measured one from the Crystallography Open Database"}, "ground_state": {"method": "r²SCAN+rVV10", "program": "our DFT code", "energy_above_hull_meV_per_atom": 0, "magnetic_order": "none"}, "notes_on_the_results": {"notes": ["The band edges are HSE06's, by our DFT code, 3.8 eV apart. Aligned by the mean electrostatic potential, HSE06's valence-band top lies 0.69 eV below r²SCAN+rVV10's, and its conduction-band bottom 0.35 eV above r²SCAN+rVV10's, whose gap is 2.76 eV with the supercell's settings. Unless it is said below, a deep level stays put while those edges move, so its depth changes by that edge's shift.", "The defect's levels aren't settled, since at a charge of −1 the whole cell rearranged. Started from the same rearrangement, the perfect supercell gains nothing that matters in PBEsol, so the rearrangement is the defect's own, and reaches too far for this cell.", "The study goes on without counting those runs of the defect, so none of the numbers below is settled. That leaves no calculated state at a charge of −1, though one there may be stable. It may lie far lower, so any formation energy below may be far too high, and any charge beyond those that were calculated is a guess. As the Fermi level rises through the gap, the defect's charge goes from +1 to 0. (+1/0) is shallow: no deeper state of its electron was found, and a hydrogen-like model with a calculated band mass of 0.41 free-electron masses binds it by roughly 0.1 eV.", "At a charge of +1, it has 8 Cl at 3.24 to 3.60 Å and 5 Ag at 4.10 to 4.17 Å, where Cs had 8 Cl at 3.45 to 3.62 Å and 5 Ag at 4.16 Å.", "Formation energy, not settled: 1.56 eV with the Fermi level in mid-gap (−0.34 eV at the valence-band top and 3.35 eV at the conduction-band bottom), under the conditions of growth that favour the defect most, with chemical potentials, counted from the elements at 0 K, of −6.40 eV for Ba and −3.38 eV for Cs, in equilibrium with elemental Ag and solid BaCl₂ from the Materials Project. Where the energy is below zero, the defect would form until it had moved the Fermi level.", "At a charge of −1 at least one starting structure didn't settle, or rearranged the whole cell, and is left out. At a charge of −1 the extra electrons spread widely from each of the search's usual starting structures that settled in PBEsol, whose conduction band lies too low. So four distorted starting structures were relaxed again at a k-point where that band lies 0.72 eV higher. The lowest structure that kept those electrons localised is the best at that charge back at the usual k-point, but its distortion reaches too far for this cell. A DX centre isn't ruled out.", "These further numbers aren't settled. A state at a charge of −1 isn't counted, since the whole cell rearranged. If it is counted, then by r²SCAN+rVV10's own states, at +1 and −1, (+1/−1) lies 0.65 eV below the conduction-band bottom."], "on_the_method": {"known_error": "Twenty donors' levels were 0.15 eV from measured ones on average, but the seven deeper than 0.1 eV were 0.4 off and the worst 1.4; formation energies were 0.5 eV off for Schottky and Frenkel pairs, nearly all in halides, and a like calculation of neutral oxygen vacancies was 0.8 eV off."}}, "run_times": {"this_property": ["Our DFT code, r²SCAN single point, 2 runs (8 atoms): 7 s (40 k-points) and 11 s (160 k-points) on 4 vCPUs (AMD EPYC).", "Our DFT code, r²SCAN single point with band energies, 4 runs (8 atoms, 40 k-points): from 6 s (bands at 10 k-points) to 14 s (bands at 76 k-points) on 4 vCPUs (AMD EPYC), summing to 37 s.", "Our DFT code, HSE06 single point with band energies (8 atoms, 48 k-points, bands at 1 k-point): 39 s on 16 vCPUs (Intel Xeon).", "Our DFT code, r²SCAN single point with band energies (8 atoms, 100 k-points, bands at 4 k-points): 12 s on 4 vCPUs (Intel Xeon).", "Our DFT code, r²SCAN DFPT Γ-point phonons, permittivity and Born charges with their ground state (8 atoms, 40 k-points, further k-points of its own for the field's response): 38 s on 16 vCPUs (Intel Xeon).", "pydefect, finite-size charge corrections, 11 runs: 2 to 3 s each on 4 vCPUs (AMD EPYC), summing to 28 s.", "Its runs, timed or not, include those on the perfect crystal, and any on an element, but not those behind its hull of competing phases."]}}